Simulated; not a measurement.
{"formula": "Zn8TeSe7", "space_group": "F-43m", "property": "barrier to an ion's migration", "of": {"ion": "Zn", "charge": 2, "mechanism": "interstitial", "path": "the easiest"}, "method": {"name": "HSE06 in a supercell, on paths from nudged elastic bands in the learned potential PET-MAD", "program": "The DFT code, with UPET 0.3.1 and ASE 3.30 for the paths", "known_error": "In our tests on 21 barriers of charged defects in insulators, nearly all of them vacancies, HSE06 missed the measured one by 0.16 eV on average and was too low in 17, where r²SCAN missed by 0.13 eV."}, "notes": ["The barrier is the least energy, above the lowest form of one isolated interstitial, at which the hops that were found join into an endless path. The energy to make the interstitial, its binding to other defects, and zero-point motion are left out.", "The supercell has 64 atoms and repeats every 11.4 Å, with the crystal's lattice held. The interstitial is made by adding Zn²⁺, against a uniform background charge, so no polaron goes with it. The lattice is r²SCAN's, and HSE06's own could give another barrier. The potential has no notion of charge, so its own energies may be those of another charge.", "The potential's own values and the hops' lengths come from structures that the learned potential PET-MAD relaxed and DFT didn't. The potential was trained on r²SCAN, and has no notion of charge.", "HSE06 samples the supercell's whole zone with one special k-point.", "Within one search, any second potential only recalculates the energies, with no atom moved, and its figures aren't given here.", "Fixed settings of the search for hops, unless a run says otherwise: BFGS relaxes the defect's forms to 0.015 eV/Å or for 150 steps, whichever comes first. A band starts with 5 to 9 images between its ends, and has springs of 1 eV/Å² and the improved tangent. FIRE moves it to 0.3 eV/Å or for 25 steps, and then, with its top image climbing and looser limits for the others, to 0.04 eV/Å or for 80 steps. A band that passes a resting place is split there. A top image that hasn't settled is then moved on its own, by BFGS. A hop is given up if its ends relax to other places, if over 0.12 eV/Å is left on its top image, or if an atom jumps over 2.2 Å between images. In a larger cell BFGS relaxes each form and saddle to 0.01 eV/Å or for 110 steps, with a saddle kept from moving along its band. Any band still running 120 minutes into the search is stopped, and so is any relaxation at 180 minutes.", "Fixed settings of DFT's correction of a hop: it takes up to 10 quasi-Newton steps, which start from the potential's force constants and move no atom over 0.2 Å. They end once the next is predicted to change the energy by under 0.02 eV, or 0.06 after the last that is allowed, and that change is added. A saddle whose first forces reach 0.15 eV/Å (rms) is also tested by a step off it, if any step is left. HSE06 takes its own such steps after the semilocal functional's, from that one's geometry and force constants wherever it has settled the cell.", "The values leave out spin–orbit coupling.", "The remaining notes are on the crystal's structure and ground state.", "The gap in r²SCAN is typically 20 to 30% too narrow, by our tests.", "With spin–orbit coupling a gap in r²SCAN is usually too narrow, so it needn't be nearer the real one than the gap without."], "caution": "Some of these results are doubtful; see the notes after them.", "structure": {"cell": {"a": 11.449}, "sites": [["Zn", "16e", 0.1299, 0.1299, 0.1299], ["Zn", "16e", 0.6247, 0.6247, 0.6247], ["Te", "4a", 0, 0, 0], ["Se", "4b", 0.5, 0.5, 0.5], ["Se", "24g", 0.5005, 0.25, 0.25]], "relaxed_in": "r²SCAN", "starting_structure": "an ordered model of a disordered alloy, made by putting other elements into a structure from the Materials Project or the Crystallography Open Database and relaxing it with the learned potential PET-OMat"}, "values": {"barrier_eV": 0.57, "path_crosses_the_crystal": "in all three directions", "hops_calculated_in_DFT": [{"between": "form A and form C", "length_Å": 2.46, "direction": "along ⟨111⟩", "saddle_above_the_lowest_form_eV": 0.51}, {"between": "form B and form C", "length_Å": 2.49, "direction": "along ⟨111⟩", "saddle_above_the_lowest_form_eV": 0.57}, {"between": "form C and form C", "atoms_move_by_Å": [2.5, 2.48], "saddle_above_the_lowest_form_eV": 0.76}, {"between": "form C and form C", "atoms_move_by_Å": [2.5, 2.5], "saddle_above_the_lowest_form_eV": 0.76}, {"between": "form A and form D", "length_Å": 2.46, "direction": "along ⟨111⟩", "saddle_above_the_lowest_form_eV": 0.81}], "energy_above_the_lowest_form_eV": {"form A": 0.0, "form B": 0.11, "form C": 0.5}, "neighbours_of_the_moving_ion": {"at_the_limiting_saddle": "3 Se at 2.45 to 2.50 Å and 1 Te at 3.27 Å", "nearest_other_atom_there": "Zn at 2.59 Å", "nearest_Se_there_had_they_not_moved": "2.46 to 2.56 Å"}, "by_the_learned_potential_alone": {"barrier_without_size_correction_eV": null, "energies_along_the_limiting_hop_without_size_correction_eV": [0.11, 0.25, 0.44, 0.53, 0.53, 0.44, 0.36], "limiting_hop_bows_by_Å": 0.0}}, "ground_state": {"method": "r²SCAN", "program": "dft", "energy_above_hull_meV_per_atom": 13, "magnetic_order": "none"}, "notes_on_the_results": {"notes": ["As the potential relaxes it in this supercell, without DFT, the interstitial can rest in several forms. Form A is at (0.13, 0.13, 0.87), with 3 Se at 2.48 Å and 1 Te at 2.61 Å. Form B, which is 0.11 eV higher, is at (0.12, 0.12, 0.38), with 4 Se at 2.49 Å and 6 Zn at 2.95 to 2.99 Å. Form C, which is 0.36 eV higher, is at (0.00, 0.00, 0.25), with 1 Te at 2.84 Å, 5 Se at 2.86 to 2.95 Å and 4 Zn at 2.64 Å. Form D, which is 0.48 eV higher, is at (0.25, 0.25, 0.75), with 6 Se at 2.87 to 2.92 Å and 4 Zn at 2.61 Å.", "For the interstitial, DFT's energy is that of a structure which the potential relaxed and DFT didn't, since DFT's forces on it were already small.", "The barrier isn't corrected for the strain between the defect and its periodic copies, which is often worth 0.1 eV. The potential's correction, from a cell of 256 atoms (19.8 Å), wasn't applied, since its energies, on structures that it relaxed and DFT didn't, shift there against each other by up to 0.25 eV, which is more than strain would explain, so the cell's size may matter more than usual.", "For comparison, r²SCAN by the DFT code puts the limiting saddle 0.53 eV above the same form of the interstitial, in the same supercell, where HSE06 has 0.57. The semilocal functional's forces were already small for the interstitial, which it left as the potential had relaxed it.", "On the interstitial as the potential had relaxed it, HSE06 found forces of 0.06 eV/Å (rms), so small that the gain from relaxing was only estimated. On the saddle as r²SCAN had relaxed it, HSE06 found forces of 0.08 eV/Å (rms), and took 1 step, which moved atoms by up to 0.12 Å.", "The potential's own barrier has no value, since the interstitial's forms shift against each other by 0.18 eV between supercells of 64 and 256 atoms. Taken as they stand, its energies give 0.53 eV in this supercell.", "The search follows a limited number of forms and hops, and can miss a lower path. Of 6 candidate hops, 5 were followed to a saddle."]}, "run_times": {"this_property": ["HSE06 single point, 11 runs: from 16 s (16 atoms, 16 k-points) to 1.7 min (65 atoms, 1 k-point, charged cell) on 16 vCPUs (AMD EPYC), summing to 16 min.", "The learned potential PET-MAD, relaxations and nudged elastic bands for an interstitial's hops (65 atoms, at least 5 paths, minima and saddles relaxed again with 257 atoms): 2.9 min on 16 vCPUs (AMD EPYC).", "The learned potential PET-MAD, finite-difference Hessian to precondition DFT's steps, 8 runs (65 atoms): 51 to 79 s each on 4 vCPUs (AMD EPYC), summing to 8.2 min.", "r²SCAN single point, 19 runs (65 atoms, 1 k-point, charged cell): 24 to 44 s each on 4 vCPUs (AMD EPYC), summing to 10 min.", "Together these used 6.2 vCPU-hours."]}}